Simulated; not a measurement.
{"formula": "TiMo", "space_group": "Cmmm", "property": "plasma frequency and Fermi velocity", "method": {"name": "r²SCAN", "program": "The DFT code and BoltzTraP2 26.3.1", "known_error": "In our tests on 28 metals, its plasma frequencies missed the measured ones by 13% in the median and were mostly too high, most of all in the magnets Fe and FeSn, at 1.7 and 2.6 times the measured."}, "notes": ["BoltzTraP2 interpolated the bands from 2025 irreducible k-points. The sums over the Fermi surface are at 300 K, without spin–orbit coupling. The plasma frequency is Drude's, unscreened. All electrons are taken to have one mean free path λ, which isn't calculated. Correlations that make electrons heavier are left out.", "These are the figures of the magnetic order that is given, and can change much with that order."], "caution": "The crystal's structure or ground state is in some doubt; see the notes after the results.", "values": {"plasma_frequency_eV": 4.31, "rms_fermi_velocity_1e5_m_per_s": 3.22, "resistivity_times_mean_free_path_1e-16_ohm_m2": 9.26, "lowest_plasma_frequency_eV": 2.85, "highest_plasma_frequency_eV": 4.91, "resistivity_times_mean_free_path_along_best_axis_1e-16_ohm_m2": 7.15, "resistivity_times_mean_free_path_along_worst_axis_1e-16_ohm_m2": 21.6}, "structure": {"cell": {"a": 4.499, "b": 15.903, "c": 4.493}, "sites": [["Ti", "2a", 0, 0, 0], ["Ti", "4i", 0, 0.1898, 0], ["Ti", "4j", 0, 0.3076, 0.5], ["Mo", "2c", 0.5, 0, 0.5], ["Mo", "4i", 0, 0.4008, 0], ["Mo", "4j", 0, 0.0989, 0.5]], "relaxed_in": "r²SCAN", "starting_structure": "a calculated one from the Open Quantum Materials Database"}, "ground_state": {"method": "r²SCAN", "program": "dft", "energy_above_hull_meV_per_atom": 72, "magnetic_order": "antiferromagnetic", "kind_of_order_is_decided_in_this_method": false}, "notes_on_the_results": {"notes": ["The plasma frequency is 4.91 eV along c, 4.85 along a and 2.85 along b, with a root mean square of 4.31. On their own k-mesh, these sums have 1.11 states per eV and atom at the Fermi level.", "The resistivity times λ is 7.15 × 10⁻¹⁶ Ω m² along a, 7.26 along c and 21.6 along b, with a harmonic mean of 9.26.", "The remaining notes are on the crystal's structure and ground state.", "Another structure of this formula, one from Alexandria in space group Imma, lies 65 meV per atom below the crystal.", "The magnetic order is undecided, since the lowest states are too close to rank with confidence. DFT often gives a metal weak moments that the real one lacks, so this one's may not be real."]}, "run_times": {"this_property": ["r²SCAN single point with band energies, 16 runs (20 atoms, 288 k-points, spin-polarised): from 39 s (bands at 66 k-points) to 3.9 min (bands at 320 k-points) on 16 vCPUs, summing to 34 min.", "BoltzTraP2, band interpolation and Boltzmann transport, 5 runs (20 atoms, 42 bands): from 5 s (66 irreducible k-points) to 26 s (2,025 irreducible k-points) on 4 vCPUs, summing to 69 s.", "Together these used 9.2 vCPU-hours."]}}